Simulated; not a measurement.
{"formula": "Ag3ScF6", "space_group": "P6_322", "property": "refractive index and optical absorption", "method": {"name": "r²SCAN by independent particles, moved to HSE06's gap, without excitons, local fields, phonons or spin–orbit coupling", "program": "dft", "known_error": "In our tests on 54 crystals with direct gaps over 1.2 eV, it missed the refractive index measured below the gap by 3% on average, while Abbe numbers were about a quarter too high, and absorption near the edge was often only half the measured."}, "notes": ["The onsets share the error of HSE06's gap. In our tests on 80 compounds of Cu or Ag, HSE06 missed the measured gap by 0.35 eV on average, and was usually too narrow.", "The remaining notes are on the crystal's structure and ground state.", "r²SCAN puts Cu's and Ag's filled d levels too high, so such a compound's gap is typically 1 to 2 eV too narrow, and can close."], "caution": "Some of these results are doubtful; see the notes after them.", "values": {"refractive_index_at_long_wavelengths": 1.63, "electronic_permittivity": 2.67, "refractive_index_at_589_nm": 1.65, "refractive_index_at_589_nm_by_polarisation": {"across c": 1.66, "along c": 1.65}, "birefringence_at_long_wavelengths": 0.005, "birefringence_at_589_nm": 0.005, "abbe_number": 45, "onset_of_direct_absorption_at_1_per_μm_eV": 4.27, "onset_above_band_gap_eV": 0.62, "onset_of_direct_absorption_at_10_per_μm_eV": 6.75, "direct_absorption_at_589_nm_per_μm": 0, "efficiency_of_an_ideal_solar_cell_0.5_μm_thick_by_direct_absorption_percent": 0.1}, "structure": {"cell": {"a": 5.696, "c": 10.866}, "sites": [["Ag", "2a", 0, 0, 0], ["Ag", "4f", "1/3", "2/3", 0.5541], ["Sc", "2c", "1/3", "2/3", 0.25], ["F", "12i", 0.0649, 0.3748, 0.1363]], "relaxed_in": "r²SCAN", "starting_structure": "a calculated one from the Alexandria database"}, "ground_state": {"method": "r²SCAN", "program": "dft", "energy_above_hull_meV_per_atom": 45, "magnetic_order": "none"}, "notes_on_the_results": {"notes": ["Every transition is moved up by 1.51 eV, which makes the least direct gap 3.68 eV, as in HSE06. The band gap in HSE06 is 3.65 eV, and without phonons nothing is absorbed between the two.", "The transition across r²SCAN's least direct gap, at Γ, is forbidden or nearly so: its Kane energy 2|p|²/m is under 0.01 eV. The first transition at that point whose mean Kane energy is 1 eV or more lies 3.04 eV higher.", "Direct absorption that is under 1 per μm, but can still matter in a thick piece, begins at the least direct gap of 3.68 eV.", "Some polarisation reaches 1 per μm at 4.21 eV, and at 4.35 eV all of them do, a spread of 0.13 eV. By axis, it is first reached at 4.35 eV across c and 4.21 eV along c.", "Up to 11 eV, the mean ε₂, smoothed by 0.1 eV, has peaks of 2.1 at 7.2 eV and 2.9 at 10.2 eV.", "Spin–orbit coupling, which is left out, narrows the least direct gap by 0.15 eV, and may move the onsets by as much."]}, "run_times": {"this_property": ["HSE06 single point with band energies (20 atoms, 48 k-points, bands at 5 k-points): 81 s on 16 vCPUs (AMD EPYC).", "r²SCAN single point with independent-particle optics, 2 runs (20 atoms, 75 k-points): 25 s (1 k-point for the optics, 40 empty bands) and 11 min (74 empty bands, k·p interpolation between the k-points) on 4 vCPUs (AMD EPYC).", "Together these used 66 vCPU-minutes."]}}